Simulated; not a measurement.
{"formula": "MoNi3Zn2", "space_group": "P4/mmm", "property": "electric field gradients and quadrupole couplings", "method": {"name": "r²SCAN", "program": "our DFT code", "known_error": "In our tests on 74 crystals, 83 quadrupole couplings of various elements lay typically 10% from the measured ones, and within 25% four times in five, though small ones can be far off."}, "notes": ["The gradients are for atoms at rest. Vzz is the tensor's principal value of largest size. A coupling is the size of eQVzz/h, for the isotope's tabulated quadrupole moment Q (Stone, IAEA, INDC(NDS)-0833, 2021). A site's number counts its element's sites in the structure's order."], "caution": "Some of these results are doubtful; see the notes after them.", "values": {"sites": {"Mo": {"Vzz_1e21_V_per_m2": -0.54, "asymmetry": 0.0, "isotope": "95Mo", "quadrupole_coupling_size_MHz": 0.286, "highest_NQR_line_MHz": 0.086}, "Ni1": {"Vzz_1e21_V_per_m2": 2.02, "asymmetry": 0.0, "isotope": "61Ni", "quadrupole_coupling_size_MHz": 7.89, "highest_NQR_line_MHz": 3.95}, "Ni2": {"Vzz_1e21_V_per_m2": 0.54, "asymmetry": 0.0, "isotope": "61Ni", "quadrupole_coupling_size_MHz": 2.11, "highest_NQR_line_MHz": 1.06}, "Zn": {"Vzz_1e21_V_per_m2": -1.12, "asymmetry": 0.0, "Vzz_axis": "along c", "isotope": "67Zn", "quadrupole_coupling_size_MHz": 3.3, "highest_NQR_line_MHz": 0.99}}}, "structure": {"cell": {"a": 2.652, "c": 10.235}, "sites": [["Mo", "1a", 0, 0, 0], ["Ni", "1d", 0.5, 0.5, 0.5], ["Ni", "2h", 0.5, 0.5, 0.1782], ["Zn", "2g", 0, 0, 0.3404]], "relaxed_in": "r²SCAN", "starting_structure": "a calculated one from the Alexandria database"}, "ground_state": {"method": "r²SCAN", "program": "our DFT code", "energy_above_hull_meV_per_atom": 17, "magnetic_order": "none"}, "notes_on_the_results": {"notes": ["The gradient at Ni1 and Ni2 is less sure than the known error says. In our repeats of gradients over 0.3 × 10²¹ V/m² that passed our other checks, our DFT code's and VASP's sizes differed by over a quarter at 17 of 48 sites of Ni and 12 of 44 of Ir, against 4% of all others.", "At Mo, Ni1 and Ni2, a coarser mesh of k-points may change the gradient by up to a quarter, or by 0.04 × 10²¹ V/m² where it is small."]}, "run_times": {"this_property": ["Our DFT code, r²SCAN single point with electric field gradients (6 atoms, 5,408 k-points): 15 s on 16 vCPUs (AMD EPYC).", "Our DFT code, r²SCAN single point with electric field gradients (6 atoms, 2,592 k-points): 26 s on 4 vCPUs (AMD EPYC).", "Together these used 5.7 vCPU-minutes."]}}